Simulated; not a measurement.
{"series": "Core levels after adsorption of SiBr4 on the metals, nitrides and oxides that meet in selective deposition", "what_changes": "the surface", "about": "These values are gathered from the members' own records, and the series may have further members that aren't given here. A pair of members is compared in the methods that have both. The methods disagree on it if two put it in opposite orders, each by more than any stated margin, and it's otherwise too close to tell if one is within that margin. Signs are counted likewise. A percentage is null where the mean size is within the margin. Agreement between methods doesn't show that they're right.", "quantities": [{"quantity": "Si 2p3/2 binding energy from the Fermi level, in eV", "methods_and_checks": ["Plane-wave PAW DFT in VASP 6.6.1, as the difference of total energies with and without a core hole, corrected on a surface for the hole's periodic images. Each functional takes the same structure, which r²SCAN+rVV10 in our DFT code relaxed, mostly from a learned potential's proposal. Each element's binding energies are tied to one measured line, so the functionals' agreement on their size shows little, and it's their changes between members that test them. The runs have a frozen core, and on our test molecules r²SCAN's 2p shifts of Al, Si, P and S were on average 6 to 7% larger than all-electron PySCF's, by up to 0.6 eV, and some metals' were off by as large a share or more. A small shift whose initial- and final-state parts nearly cancel can be off by a larger one. A member with unlike atoms of an element gives the sort that its note names. Unless the quantity names an element, that atom can be of another element from one member to the next, as the one that binds comes first. Outside metals each face has its own zero, its vacuum level, so a change of binding energy between faces includes that of their potentials, and spectra wouldn't show it as it stands. Members can differ in their site and coverage, and their own records have the known errors."], "members": [{"member": "bare Ru(0001)", "note": "2p3/2 of Si in SiBr4, bonded to 4 Br; its sort is unchecked against measurements", "r²SCAN": 101.73, "RPBE": 101.56, "PBEsol": 101.64}, {"member": "Ru(0001), with a quarter layer of O in hcp hollows (2×2)", "note": "2p3/2 of Si in SiBr4, bonded to 4 Br, and to O of the surface; its sort is unchecked against measurements", "r²SCAN": 102.17, "RPBE": 101.98, "PBEsol": 102.01}, {"member": "bare TiN(100)", "note": "2p3/2 of Si in SiBr4, bonded to 4 Br, and to N of the surface; its own record has a doubt; its sort is unchecked against measurements", "r²SCAN": 100.83, "RPBE": 100.83, "PBEsol": 100.93}], "agreement": {"margin": 0.1, "all methods": {"on_each_member's_sign": {"agree": 3, "disagree": 0}, "on_each_pair's_order": {"agree": 3, "disagree": 0}}, "RPBE against r²SCAN": {"on_each_member's_sign": {"agree": 3, "disagree": 0}, "on_each_pair's_order": {"agree": 3, "disagree": 0}, "mean_difference": -0.12, "mean_absolute_difference_as_percent_of_the_mean_size": 0.1, "mean_absolute_difference_in_changes_between_members_as_percent_of_their_mean_size": 14.2}, "PBEsol against r²SCAN": {"on_each_member's_sign": {"agree": 3, "disagree": 0}, "on_each_pair's_order": {"agree": 3, "disagree": 0}, "mean_difference": -0.05, "mean_absolute_difference_as_percent_of_the_mean_size": 0.1, "mean_absolute_difference_in_changes_between_members_as_percent_of_their_mean_size": 19.4}}}, {"quantity": "shift from free SiBr4's Si bonded to 4 Br, in eV", "methods_and_checks": ["Plane-wave PAW DFT in VASP 6.6.1, as the difference of total energies with and without a core hole, corrected on a surface for the hole's periodic images. Each functional takes the same structure, which r²SCAN+rVV10 in our DFT code relaxed, mostly from a learned potential's proposal. Each element's binding energies are tied to one measured line, so the functionals' agreement on their size shows little, and it's their changes between members that test them. The runs have a frozen core, and on our test molecules r²SCAN's 2p shifts of Al, Si, P and S were on average 6 to 7% larger than all-electron PySCF's, by up to 0.6 eV, and some metals' were off by as large a share or more. A small shift whose initial- and final-state parts nearly cancel can be off by a larger one. A member with unlike atoms of an element gives the sort that its note names. Unless the quantity names an element, that atom can be of another element from one member to the next, as the one that binds comes first. Outside metals each face has its own zero, its vacuum level, so a change of binding energy between faces includes that of their potentials, and spectra wouldn't show it as it stands. Members can differ in their site and coverage, and their own records have the known errors."], "members": [{"member": "bare Ru(0001)", "note": "2p3/2 of Si in SiBr4, bonded to 4 Br; counted from free SiBr4's Si bonded to 4 Br; its sort is unchecked against measurements", "r²SCAN": -2.88, "RPBE": -2.9, "PBEsol": -2.66}, {"member": "Ru(0001), with a quarter layer of O in hcp hollows (2×2)", "note": "2p3/2 of Si in SiBr4, bonded to 4 Br, and to O of the surface; counted from free SiBr4's Si bonded to 4 Br; its sort is unchecked against measurements", "r²SCAN": -2.27, "RPBE": -2.33, "PBEsol": -2.16}, {"member": "bare TiN(100)", "note": "2p3/2 of Si in SiBr4, bonded to 4 Br, and to N of the surface; counted from free SiBr4's Si bonded to 4 Br; its own record has a doubt; its sort is unchecked against measurements", "r²SCAN": -6.11, "RPBE": -5.87, "PBEsol": -5.64}, {"member": "hydroxylated monoclinic HfO₂(-111), with 2.3 terminal OH and 2.3 bridging OH per nm²", "note": "2p3/2 of Si in SiBr4, bonded to 4 Br, and to 2 O of the surface; counted from free SiBr4's Si bonded to 4 Br; its own record has a doubt; its sort is unchecked against measurements", "r²SCAN": -1.82, "HSE06": -1.74, "PBEsol": -1.86}], "agreement": {"margin": 0.1, "all methods": {"on_each_member's_sign": {"agree": 4, "disagree": 0}, "on_each_pair's_order": {"agree": 6, "disagree": 0}}, "PBEsol against r²SCAN": {"on_each_member's_sign": {"agree": 4, "disagree": 0}, "on_each_pair's_order": {"agree": 6, "disagree": 0}, "mean_difference": 0.19, "mean_absolute_difference_as_percent_of_the_mean_size": 6.4, "mean_absolute_difference_in_changes_between_members_as_percent_of_their_mean_size": 12.2}, "RPBE against r²SCAN": {"on_each_member's_sign": {"agree": 3, "disagree": 0}, "on_each_pair's_order": {"agree": 3, "disagree": 0}, "mean_difference": 0.0533, "mean_absolute_difference_as_percent_of_the_mean_size": 2.8, "mean_absolute_difference_in_changes_between_members_as_percent_of_their_mean_size": 7.8}}}, {"quantity": "Br 3d5/2 binding energy from the Fermi level, in eV", "methods_and_checks": ["Plane-wave PAW DFT in VASP 6.6.1, as the difference of total energies with and without a core hole, corrected on a surface for the hole's periodic images. Each functional takes the same structure, which r²SCAN+rVV10 in our DFT code relaxed, mostly from a learned potential's proposal. Each element's binding energies are tied to one measured line, so the functionals' agreement on their size shows little, and it's their changes between members that test them. The runs have a frozen core, and on our test molecules r²SCAN's 2p shifts of Al, Si, P and S were on average 6 to 7% larger than all-electron PySCF's, by up to 0.6 eV, and some metals' were off by as large a share or more. A small shift whose initial- and final-state parts nearly cancel can be off by a larger one. A member with unlike atoms of an element gives the sort that its note names. Unless the quantity names an element, that atom can be of another element from one member to the next, as the one that binds comes first. Outside metals each face has its own zero, its vacuum level, so a change of binding energy between faces includes that of their potentials, and spectra wouldn't show it as it stands. Members can differ in their site and coverage, and their own records have the known errors."], "members": [{"member": "bare Ru(0001)", "note": "3d5/2 of Br in SiBr4, bonded to Si, and to Ru of the surface; its sort is unchecked against measurements", "r²SCAN": 70.18, "RPBE": 70.13, "PBEsol": 70.09}, {"member": "Ru(0001), with a quarter layer of O in hcp hollows (2×2)", "note": "3d5/2 of Br in SiBr4, bonded to Si, and to Ru of the surface; its sort is unchecked against measurements", "r²SCAN": 69.29, "RPBE": 69.32, "PBEsol": 69.28}, {"member": "bare TiN(100)", "note": "3d5/2 of Br in SiBr4, bonded to Si, and to Ti of the surface; its own record has a doubt; its sort is unchecked against measurements", "r²SCAN": 68.68, "RPBE": 68.73, "PBEsol": 68.72}], "agreement": {"margin": 0.1, "all methods": {"on_each_member's_sign": {"agree": 3, "disagree": 0}, "on_each_pair's_order": {"agree": 3, "disagree": 0}}, "RPBE against r²SCAN": {"on_each_member's_sign": {"agree": 3, "disagree": 0}, "on_each_pair's_order": {"agree": 3, "disagree": 0}, "mean_difference": 0.01, "mean_absolute_difference_as_percent_of_the_mean_size": 0.1, "mean_absolute_difference_in_changes_between_members_as_percent_of_their_mean_size": 6.7}, "PBEsol against r²SCAN": {"on_each_member's_sign": {"agree": 3, "disagree": 0}, "on_each_pair's_order": {"agree": 3, "disagree": 0}, "mean_difference": -0.02, "mean_absolute_difference_as_percent_of_the_mean_size": 0.1, "mean_absolute_difference_in_changes_between_members_as_percent_of_their_mean_size": 8.7}}}, {"quantity": "shift from free SiBr4's Br bonded to Si, in eV", "methods_and_checks": ["Plane-wave PAW DFT in VASP 6.6.1, as the difference of total energies with and without a core hole, corrected on a surface for the hole's periodic images. Each functional takes the same structure, which r²SCAN+rVV10 in our DFT code relaxed, mostly from a learned potential's proposal. Each element's binding energies are tied to one measured line, so the functionals' agreement on their size shows little, and it's their changes between members that test them. The runs have a frozen core, and on our test molecules r²SCAN's 2p shifts of Al, Si, P and S were on average 6 to 7% larger than all-electron PySCF's, by up to 0.6 eV, and some metals' were off by as large a share or more. A small shift whose initial- and final-state parts nearly cancel can be off by a larger one. A member with unlike atoms of an element gives the sort that its note names. Unless the quantity names an element, that atom can be of another element from one member to the next, as the one that binds comes first. Outside metals each face has its own zero, its vacuum level, so a change of binding energy between faces includes that of their potentials, and spectra wouldn't show it as it stands. Members can differ in their site and coverage, and their own records have the known errors."], "members": [{"member": "bare Ru(0001)", "note": "3d5/2 of Br in SiBr4, bonded to Si, and to Ru of the surface; counted from free SiBr4's Br bonded to Si; its sort is unchecked against measurements", "r²SCAN": -1.31, "RPBE": -1.44, "PBEsol": -1.25}, {"member": "Ru(0001), with a quarter layer of O in hcp hollows (2×2)", "note": "3d5/2 of Br in SiBr4, bonded to Si, and to Ru of the surface; counted from free SiBr4's Br bonded to Si; its sort is unchecked against measurements", "r²SCAN": -2.04, "RPBE": -2.1, "PBEsol": -1.94}, {"member": "bare TiN(100)", "note": "3d5/2 of Br in SiBr4, bonded to Si, and to Ti of the surface; counted from free SiBr4's Br bonded to Si; its own record has a doubt; its sort is unchecked against measurements", "r²SCAN": -5.16, "RPBE": -5.09, "PBEsol": -4.9}, {"member": "hydroxylated monoclinic HfO₂(-111), with 2.3 terminal OH and 2.3 bridging OH per nm²", "note": "3d5/2 of Br in SiBr4, bonded to Si, and to 2 Hf of the surface; counted from free SiBr4's Br bonded to Si; its own record has a doubt; its sort is unchecked against measurements", "r²SCAN": -2.82, "HSE06": -2.81, "PBEsol": -2.77}], "agreement": {"margin": 0.1, "all methods": {"on_each_member's_sign": {"agree": 4, "disagree": 0}, "on_each_pair's_order": {"agree": 6, "disagree": 0}}, "PBEsol against r²SCAN": {"on_each_member's_sign": {"agree": 4, "disagree": 0}, "on_each_pair's_order": {"agree": 6, "disagree": 0}, "mean_difference": 0.117, "mean_absolute_difference_as_percent_of_the_mean_size": 4.1, "mean_absolute_difference_in_changes_between_members_as_percent_of_their_mean_size": 5.4}, "RPBE against r²SCAN": {"on_each_member's_sign": {"agree": 3, "disagree": 0}, "on_each_pair's_order": {"agree": 3, "disagree": 0}, "mean_difference": -0.04, "mean_absolute_difference_as_percent_of_the_mean_size": 3.1, "mean_absolute_difference_in_changes_between_members_as_percent_of_their_mean_size": 5.2}}}, {"quantity": "shift from the substrate's own line, of a surface atom that the species has changed, in eV", "methods_and_checks": ["Plane-wave PAW DFT in VASP 6.6.1, as the difference of total energies with and without a core hole, corrected on a surface for the hole's periodic images. Each functional takes the same structure, which r²SCAN+rVV10 in our DFT code relaxed, mostly from a learned potential's proposal. Each element's binding energies are tied to one measured line, so the functionals' agreement on their size shows little, and it's their changes between members that test them. The runs have a frozen core, and on our test molecules r²SCAN's 2p shifts of Al, Si, P and S were on average 6 to 7% larger than all-electron PySCF's, by up to 0.6 eV, and some metals' were off by as large a share or more. A small shift whose initial- and final-state parts nearly cancel can be off by a larger one. A member with unlike atoms of an element gives the sort that its note names. Unless the quantity names an element, that atom can be of another element from one member to the next, as the one that binds comes first. Outside metals each face has its own zero, its vacuum level, so a change of binding energy between faces includes that of their potentials, and spectra wouldn't show it as it stands. Members can differ in their site and coverage, and their own records have the known errors."], "members": [{"member": "bare Ru(0001)", "note": "3d5/2 of surface Ru bonded to 9 Ru, and to Br of the species; its sort is unchecked against measurements", "r²SCAN": -0.31, "RPBE": -0.29, "PBEsol": -0.26}, {"member": "Ru(0001), with a quarter layer of O in hcp hollows (2×2)", "note": "3d5/2 of surface Ru bonded to 9 Ru, and to Br of the species; its sort is unchecked against measurements", "r²SCAN": -0.4, "RPBE": -0.37, "PBEsol": -0.33}, {"member": "bare TiN(100)", "note": "2p3/2 of surface Ti bonded to 5 N, and to Br of the species; its own record has a doubt; its sort is unchecked against measurements", "r²SCAN": 0.2, "RPBE": 0.15, "PBEsol": 0.15}, {"member": "hydroxylated monoclinic HfO₂(-111), with 2.3 terminal OH and 2.3 bridging OH per nm²", "note": "4f7/2 of surface Hf bonded to 7 O, and to Br of the species; its own record has a doubt; its sort is unchecked against measurements", "r²SCAN": 0.15, "HSE06": 0.16, "PBEsol": 0.12}], "agreement": {"margin": 0.1, "all methods": {"on_each_member's_sign": {"agree": 4, "disagree": 0}, "on_each_pair's_order": {"agree": 4, "disagree": 0, "too_close_to_tell": 2}}, "PBEsol against r²SCAN": {"on_each_member's_sign": {"agree": 4, "disagree": 0}, "on_each_pair's_order": {"agree": 4, "disagree": 0, "too_close_to_tell": 2}, "mean_difference": 0.01, "mean_absolute_difference_as_percent_of_the_mean_size": 18.9, "mean_absolute_difference_in_changes_between_members_as_percent_of_their_mean_size": 19.5}, "RPBE against r²SCAN": {"on_each_member's_sign": {"agree": 3, "disagree": 0}, "on_each_pair's_order": {"agree": 2, "disagree": 0, "too_close_to_tell": 1}, "mean_difference": 0.0, "mean_absolute_difference_as_percent_of_the_mean_size": 11.0, "mean_absolute_difference_in_changes_between_members_as_percent_of_their_mean_size": 13.3}}}]}